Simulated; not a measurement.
{"step": "CH3CH(CH3)CH(CH3)CH3* → CH3CH(CH3)C(CH3)CH3* + H*", "face": "Ru(10-11)", "about": "Part of a network of reactions for the thermal atomic layer deposition of Ru on itself. The slab was cut from the crystal at rev-vdW-DF2's lattice (a = 2.711, c = 4.276 Å), and is 6.5 Å thick, with its lowest 50% of atoms held. In rev-vdW-DF2 its surface energy is 10% above that of the lowest face that was tried, (0001). In rev-vdW-DF2's tests of this slab with Cl, CO and an adatom, a finer k-mesh than the energies' moved an energy of adsorption by up to 0.02 eV (1.0%), a wider cell (where the site was the same) by 0.008 eV (0.4%), and more held layers by 0.09 eV (4.8%), where the percentages are of those energies' mean size.", "method": "Plane-wave PAW DFT in our DFT code. rev-vdW-DF2 made the structures and vibrations, from starts that learned potentials proposed, and r²SCAN+rVV10, optB88-vdW and RPBE are single points on those structures. optB88-vdW is close kin to rev-vdW-DF2, so their agreement shows little, and RPBE has no dispersion, so it binds large fragments too weakly. A star marks what is adsorbed. Each fragment is alone in its cell on a clean face, where a film that grows is crowded and rough. Energies are electronic, with no zero-point energy unless they say so. The slab is Ru56, with its lowest 28 atoms held, in a cell of 0.93 nm² by 25 Å, with a dipole correction. Its k-mesh is 2×2 shifted for structures and 3×3 for energies, which are extrapolated from a Gaussian smearing of 0.2 eV. Each energy had a search for lower electronic states. rev-vdW-DF2's also tested for a magnet, and the other methods have spin only where it found one. Wavenumbers are with the slab held still, so by the reduced mass the stretch of a bond to one of its atoms is too low, by up to about half where that atom is much the lighter. Reactants and products are each at their lowest found, and apart, from runs that aren't among those timed here. Free molecules and solids were relaxed in rev-vdW-DF2 too, in cells and meshes of their own, and each method has one cutoff for them and the slab. Atoms count as bonded within 1.22 times the sum of their covalent radii plus 0.1 Å, and hollows of different stacking aren't told apart.", "search": "The learned potential PET-MAD began 18 scans and 40 guesses with the bonds half made, and refined the lowest, which it also tried at 24 other places. Another learned potential climbed from 32 copies of the lowest tops. DFT tried 4 of the lowest paths, and a lower one may exist. Moves between sites and conformers are taken to be faster than the step. One calculator jumped between all these structures, which is the likely cause of any warning on its trajectory's energy.", "known_errors": ["Against 15 barriers of small molecules on Ru, Rh, Ir and NiAl, derived from measurements (three are those of functionals that match molecular beams, one of them RPBE), the mean absolute error was 0.41 eV (46% of the mean size) in rev-vdW-DF2, 0.50 (55%) in r²SCAN+rVV10, 0.35 (39%) in optB88-vdW and 0.16 (18%) in RPBE. On average rev-vdW-DF2 put the 7 from the gas 0.56 eV (77%) too low, the 5 splittings on the surface 0.29 eV (31%) too low and the 3 recombinations 0.28 eV (22%) too high. In rev-vdW-DF2, 29 differences between them of over 0.2 eV (0.87 on average) were 58% off, and 86% had the right sign. So rev-vdW-DF2 missed our pass mark (0.2 eV and 25%, with differences under 50% off and 85% right in sign). RPBE met it. Trends between faces are barely tested. No measured case had a halogen, a precursor or a large ligand, or was on Mo or a silicide.", "A random 162 steps were searched again on PET-MAD alone, about three times as hard and from another seed. In rev-vdW-DF2 its top was over 0.1 eV lower (about 14% of a typical barrier) in 24, and that much higher in 11. Only 10 of the lower ones were converged saddles that lead to the products, and those were at most 0.5 eV lower.", "As a test of the program alone, VASP made r²SCAN+rVV10 single points on the same structures for 1099 steps of smaller fragments without spin. Its barriers differed from our DFT code's by a mean 0.004 eV (0.6% of their mean size), and by at most 0.03."], "outcome": "The top is a saddle that was converged on DFT's forces, with a negative curvature along its mode. DFT relaxations from its two sides gave the structures before and after it. Those could stop at 0.05 eV/Å, so either may be a shelf and no true minimum.", "top_above_the_reactants_eV": {"rev-vdW-DF2": 0.77, "r²SCAN+rVV10": 0.76, "optB88-vdW": 0.88, "RPBE": 1.11, "range": "0.35 eV, 40% of their mean size (0.12 eV without RPBE)"}, "top_above_the_free_molecule_eV": {"rev-vdW-DF2": 0.01, "r²SCAN+rVV10": -0.2, "optB88-vdW": 0.0, "RPBE": 1.43, "range": "1.63 eV, 398% of their mean size (0.21 eV without RPBE)", "signs": "differ, but only by RPBE's"}, "reaction_energy_eV": {"rev-vdW-DF2": -0.1, "r²SCAN+rVV10": -0.26, "optB88-vdW": 0.09, "RPBE": 0.53, "range": "0.79 eV, 322% of their mean size (0.35 eV without RPBE)", "signs": "differ"}, "rates": {"about": "By transition-state theory, at kT/h over the highest in free energy of the top and the two sides, with no tunnelling, diffusion or count of equivalent paths. Where two fragments meet, a constant is per site, and is to be multiplied by both coverages. The adsorbate's atoms vibrate harmonically on a rigid slab, with imaginary modes and those under 50 cm⁻¹ raised to that, which understates the entropy of what is loosely bound.", "°C": [200, 300, 400], "forward": {"rev-vdW-DF2_zero_point_change_to_the_top_eV": -0.15, "rev-vdW-DF2_prefactor_over_the_top_at_300_°C_per_s": "9.3e+11", "log10_rate_constant_per_s": {"rev-vdW-DF2": [5.2, 6.4, 7.3], "r²SCAN+rVV10": [5.4, 6.6, 7.4], "optB88-vdW": [4.1, 5.5, 6.5], "RPBE": [1.7, 3.5, 4.8], "range": [3.7, 3.1, 2.6], "range_without_RPBE": [1.3, 1.1, 0.9]}}, "backward": {"rev-vdW-DF2_zero_point_change_to_the_top_eV": 0.07, "rev-vdW-DF2_prefactor_over_the_top_at_300_°C_per_s": "3.4e+13", "log10_rate_constant_per_s": {"rev-vdW-DF2": [3.5, 5.3, 6.5], "r²SCAN+rVV10": [1.8, 3.9, 5.4], "optB88-vdW": [4.3, 6.0, 7.2], "RPBE": [6.6, 7.9, 8.8], "range": [4.8, 4.0, 3.4], "range_without_RPBE": [2.5, 2.1, 1.8]}}, "from_the_gas": {"about": "Of an ideal gas that is trapped at every collision, and then either leaves or takes this step, on 15 sites a nm².", "collisions_per_site_and_s_at_10_Pa": [8700.0, 7900.0, 7300.0], "log10_chance_per_collision": {"rev-vdW-DF2": [-2.8, -2.9, -3.0], "r²SCAN+rVV10": [-0.7, -1.1, -1.4], "optB88-vdW": [-2.7, -2.9, -2.9], "RPBE": [-18.0, -15.5, -13.7], "range": [17.3, 14.4, 12.3], "range_without_RPBE": [2.1, 1.8, 1.6]}}}, "in_rev-vdW-DF2": {"apart": {"CH3CH(CH3)CH(CH3)CH3*": "no bond to the slab", "CH3CH(CH3)C(CH3)CH3*": "C to 1 Ru (×2); H to 1 Ru", "H*": "H to 3 Ru"}, "along_the_path": {"before": {"eV_against_the_top_on_the_structures_mesh": -0.73, "parting_C5–H6_Å": 1.14, "bonded": "H to 1 Ru"}, "top": {"eV_against_the_top_on_the_structures_mesh": 0.0, "parting_C5–H6_Å": 1.55, "bonded": "C to 1 Ru; H to 1 Ru"}, "after": {"eV_against_the_top_on_the_structures_mesh": -0.57, "parting_C5–H6_Å": 2.4, "bonded": "H to 1 Ru; C to 1 Ru; H to 2 Ru"}}, "at_the_top": {"bonds_to_the_slab_Å": {"C5–Ru(s)": [2.43], "H6–Ru(s)": [1.68]}, "own_bonds_Å": {"C1–C5": 1.52, "C5–C7": 1.53, "C5–C11": 1.56, "C11–C13": 1.54, "C11–C17": 1.52}, "bader_charge_e": -0.12, "bader_charges_e": {"C1": 0.01, "C5": -0.1, "C7": 0.01, "C11": 0.07, "C13": 0.02, "C17": 0.01}, "work_function_eV": {"clean": 5.2, "with_it": 4.24}, "d_band_centre_of_the_bonded_atoms_when_clean_eV": -1.37, "largest_move_of_a_slab_atom_Å": 0.11, "wavenumbers_cm-1": "903i 42 48 66 83 140 164 201 231 246 270 300 319 357 382 412 458 530 619 690 851 879 902 917 930 940 1026 1036 1087 1119 1161 1167 1293 1306 1315 1319 1341 1359 1376 1381 1406 1414 1433 1434 1448 1455 1827 2678 2711 2866 2869 2918 2934 2948 2971 2983 2992 3006 3019 3022", "structure_Å": "C1 0.00 0.00 2.74; H2 1.05 0.22 2.52; H3 -0.21 0.29 3.79; H4 -0.66 0.69 2.15; C5 -0.36 -1.46 2.50; H6 0.57 -1.70 1.27; C7 -1.83 -1.69 2.85; H8 -2.21 -2.68 2.56; H9 -2.48 -0.94 2.38; H10 -1.96 -1.59 3.95; C11 0.59 -2.42 3.28; H12 1.61 -2.26 2.87; C13 0.65 -2.11 4.78; H14 1.34 -2.82 5.27; H15 -0.33 -2.23 5.27; H16 1.02 -1.10 4.98; C17 0.23 -3.89 3.08; H18 0.97 -4.55 3.57; H19 -0.77 -4.14 3.46; H20 0.27 -4.16 1.99; Ru(s) -0.64 -1.72 0.10"}}, "notes": ["In RPBE the reactant lies above the free molecule at this structure, so that method's rates here mean little.", "No barrier was sought between the gas and its adsorbed state."], "run_times": ["a search for a fragment's poses with the learned potential PET-MAD (76 atoms): 890 s on 16 vCPUs (Intel Xeon).", "a search for a step's saddles with the learned potential PET-MAD (76 atoms): 615 s on 16 vCPUs (Intel Xeon).", "rev-vdW-DF2 search for a saddle and its ends in our DFT code, with the learned potential PET-MAD choosing the steps, 2 runs (76 atoms): 923 to 994 s each on 16 vCPUs (AMD EPYC, Intel Xeon).", "rev-vdW-DF2 relaxation of a slab in our DFT code (56 atoms): 27 s on 16 vCPUs (AMD EPYC).", "rev-vdW-DF2 single point on a slab in our DFT code, with a search for lower electronic states, 3 runs (56 to 76 atoms): 19 to 386 s each on 16 vCPUs (AMD EPYC).", "r²SCAN+rVV10 single point on a slab in our DFT code, with a search for lower electronic states, 2 runs (56 to 76 atoms): 107 to 314 s each on 16 vCPUs (AMD EPYC, Intel Xeon).", "optB88-vdW single point on a slab in our DFT code, with a search for lower electronic states, 2 runs (56 to 76 atoms): 57 to 68 s each on 16 vCPUs (AMD EPYC, Intel Xeon).", "RPBE single point on a slab in our DFT code, with a search for lower electronic states, 2 runs (56 to 76 atoms): 29 to 40 s each on 16 vCPUs (AMD EPYC, Intel Xeon).", "searches for saddles and their ends with a learned potential, and not DFT (76 atoms): 17 s on one shared H100.", "rev-vdW-DF2 force constants of an adsorbate by finite differences in our DFT code, 4 runs (76 atoms): 388 to 983 s each on 16 vCPUs (AMD EPYC, Intel Xeon)."]}